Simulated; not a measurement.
{"formula": "Ba3MgSn2O9", "space_group": "P-3m1", "property": "orbital make-up of the electronic states", "method": {"name": "r²SCAN, with Löwdin's projections of the states", "program": "our DFT code", "known_error": "In our tests on 61 crystals, our DFT code and VASP agreed within 0.05 eV on a centre and 1 point on a share nine times in ten, but another choice of orbitals often changes a share by 10 to 60% of itself, and typically moves a centre by 0.1 eV, or by 0.3 for an early metal's d and 0.7 for a metal's p."}, "notes": ["Our DFT code projects the states on free atoms' orbitals, made orthogonal by Löwdin's method, and our own script averages over energy, so counts and shares are approximate.", "A shell's centre is the mean energy of the middle 80% of its filled states, over all its element's atoms, and its marks are the means around their 10% and 90% points. Its count includes its share of the bonds, so a formally empty shell has one too.", "What a shell has below the lowest energy that is counted, as in the 2s bands of N, O and F, is left out, so its count can be short.", "Energies are from the Fermi level, and states are counted down to −12 eV, or −17 for Ba 5p and Sn 5s. A shell may have gaps between its marks, so its centre is a mean and needn't be a level. Weight in a distant band can pull a mark far out, and the centre too.", "Densities of states are of both spins, and are converged to about 5%, except beside narrow peaks and in dips. Those at the Fermi level are averaged over about 0.1 eV, so beside a steep edge they take in its tail.", "The rest of the states lies in shells that aren't named, such as most elements' outer s, or in no orbital, as between the atoms. Most metals' empty p shells aren't projected on, so their neighbours' counts and shares take in part of that weight.", "The empty d shell of Ba is projected on for the shares, and not for the counts.", "The d shell of Ba is wide enough to take in part of the neighbours' states, so its weight at the Fermi level can be too high.", "These states are calculated without spin–orbit coupling, which would split Ba 5p and Sn 5p.", "The remaining notes are on the crystal's structure and ground state.", "r²SCAN can give a metal moments that are too large, or that the real one lacks, and can choose the wrong order."], "caution": "The crystal's structure or ground state is in some doubt; see the notes after the results.", "structure": {"cell": {"a": 5.816, "c": 7.243}, "sites": [["Ba", "1a", 0, 0, 0], ["Ba", "2d", "1/3", "2/3", 0.3402], ["Mg", "1b", 0, 0, 0.5], ["Sn", "2d", "1/3", "2/3", 0.835], ["O", "3e", 0.5, 0, 0], ["O", "6i", 0.168, 0.832, 0.669]], "relaxed_in": "r²SCAN", "starting_structure": "a calculated one from the Alexandria database"}, "values": {"filled_shells": {"Ba 5p": {"electrons_per_atom": 5.9, "centre_eV": -10.25, "lower_mark_eV": -10.5, "upper_mark_eV": -9.4}, "Sn 5s": {"electrons_per_atom": 0.6, "centre_eV": -6.28, "lower_mark_eV": -7.4, "upper_mark_eV": -4.7}, "Sn 5p": {"electrons_per_atom": 0.9, "centre_eV": -3.59, "lower_mark_eV": -6.3, "upper_mark_eV": -1.8}, "O 2p": {"electrons_per_atom": 5.2, "centre_eV": -1.64, "lower_mark_eV": -4.4, "upper_mark_eV": -0.5}}, "states_at_the_fermi_level_per_eV_per_atom": 0.47, "mean_states_per_eV_per_atom_in_ranges_from_the_fermi_level": {"−1.5 to 0 eV": 1.12, "−0.3 to 0 eV": 0.5, "0 to 0.3 eV": 0.42, "0 to 1.5 eV": 0.089}, "shares_at_the_fermi_level_percent": {"O 2p": 95, "Ba 5d": 2, "the rest": 2}, "states_at_the_fermi_level_per_eV_per_atom_of_its_element": {"Ba 5d": 0.048, "Sn 5s": 0.001, "Sn 5p": 0.012, "O 2p": 0.74}}, "ground_state": {"method": "r²SCAN", "program": "our DFT code", "energy_above_hull_meV_per_atom": 110, "magnetic_order": "ferromagnetic", "kind_of_order_is_decided_in_this_method": false}, "notes_on_the_results": {"notes": ["Within 1.5 eV of the Fermi level the density of states, per eV and atom and averaged over about 0.1 eV, is highest (1.46) at −1.20 eV. It stays above half of that from −1.98 to −0.33 eV, which reaches beyond those 1.5 eV. Within 1.5 eV of the Fermi level it is lowest (0.000) at the upper end of that range.", "The remaining notes are on the crystal's structure and ground state.", "The magnetic order is undecided, since the lowest states are too close to rank with confidence.", "The ground state's Fermi level lies about 0.4 eV below a gap of about 3.0 eV, with 2 holes between them for every 15 atoms. The crystal's carriers and moments are those of holes in its anions' p bands. A functional without exact exchange spreads such holes too far, and so can a hybrid on the same symmetric structure. A real crystal would probably trap them, on single anions or in bonds between two, and not be a magnetic metal."]}, "run_times": {"this_property": ["Our DFT code, r²SCAN single point with density of states, 2 runs (15 atoms, 245 k-points, 1,521-point k-mesh for the density of states, spin-polarised): 45 to 53 s each on 16 vCPUs (AMD EPYC).", "Of these, the runs added for the analysis of the shells (methods run: r²SCAN) used 14 vCPU-minutes.", "Of these, the runs added for the analysis of the Fermi level (methods run: r²SCAN) used 12 vCPU-minutes.", "A calculation may also rest on runs that weren't added for it."]}}